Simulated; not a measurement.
{"film": "amorphous In–Ga–Zn oxide (In:Ga:Zn = 1:2:1)", "defect": "one H in an oxygen vacancy", "series": "Single H atoms in oxygen vacancies in amorphous In–Ga–Zn oxide (In:Ga:Zn = 1:2:1), from site to site", "method": "Plane-wave PAW DFT in our DFT code, at the one k-point (¼, ¼, ¼) and at the film's own fixed lattice. r²SCAN found the structures, with the middle of a smooth cutoff at 330 eV in the searches and then at 540 eV. HSE06, DD-PBE0 and HISS are single points at those structures, at 510 eV. DD-PBE0 has 1/ε∞ = 0.287 of exact exchange, by the film's calculated ε∞, and HISS is a double range-separated hybrid. An even number of electrons was relaxed without spin, and then tested for a lower magnetic state in r²SCAN, but in the hybrids only at saddles with a narrow gap. \"HSE06, relaxed\" is no single point, but has each structure converged again in HSE06. At each charge DFT relaxed starting structures about the site, and for a full shell that stayed there a learned potential proposed more. The lowest form at the site was taken, which needn't be the lowest in the cell. Where hops were searched, it then settled, step by step, into any lower minimum that it reaches with its electrons kept, either over less than 0.2 eV or, if that minimum is no hop away, by a way no higher than its lowest hop. Values are for the settled form unless they say otherwise. Only forms with the H on metal were searched, and a hydroxyl beside trapped electrons may lie lower. Further electrons count as the defect's if a metal within 4.2 Å of the H has a good share of them, so their trap may be a new bond beside it. Some starts at −1 moved metals or an O by 1 to 3 Å to make room for one, and how fast such a form arises is unknown. The learned potential followed up only the first round of those starts, and only where that gave a new or lower form. A formation energy has the Fermi level at the conduction edge, counts O from ½O₂ and H from ½H₂ at rest, and has Kumagai and Oba's correction for a charge's images. A level (q/q′) is the Fermi level at which those charges tie. Levels are counted from the same method's conduction edge in the perfect cell, with its atoms at rest, so a negative one is in the gap and a positive one in the band. That edge is at Γ, from a 2×2×2 mesh. Electrons that spread over more than a quarter of the atoms are the band's, and give no value. Atoms' shares and charges, lengths and harmonic wavenumbers are r²SCAN's. A free energy adds the ideal gas and three modes for each atom that comes or goes, and no other change in the film's vibrations or edges. To see whether the glass itself had relaxed, each full shell's form was undone, with any missing O put back in the best of up to 25 holes. A form one hop away wasn't, and may include such a gain. It's the end of one of the lowest few hops, and others may end lower. In, Ga and Zn count as bonded to O within 2.65, 2.35 and 2.5 Å, and to H within 2.45, 2.2 and 2.25. A bond to O is broken or made if it passes that by 0.15 Å on both sides. Coordinates are in Å from the O, the vacant site, the H or the middle of two H.", "film's_making": "The film is modelled by 8 cubic, periodic and stoichiometric cells of 171 atoms, with no surface and no hydrogen of their own. A learned potential cooled each from a melt, at 10 K/ps from 1,900 to 700 K, at no pressure. r²SCAN relaxed the cells to zero pressure, though a cube keeps a shear stress of about 1 GPa, and aged them: it put a vacancy (neutral, and +2) or a proton at each O, or a hydride beside each metal atom, relaxed, undid that and relaxed again, and kept any form that was over 0.04 eV lower with no O–O or metal–metal bond. A wider search can still find lower ones. A sputtered or ALD film isn't made so, and its structure may differ.", "known_errors": "At 34 sites r²SCAN's search was repeated with twice the effort and another seed. Of their 60 forms, 49 kept their energy within 0.05 eV. Seven came out lower, by up to 0.4 eV (about 30% of r²SCAN's gap), and four higher, by up to 0.75. Forms in five compositions were relaxed again in cells eight times as large, in r²SCAN at the lower cutoff and with no new search. Some bare vacancies then gave their electrons to the band, and fell by 0.4 to 1.5 eV (30% of r²SCAN's gap or more), so the small cell can hold forms that a film wouldn't. They were all three neutral ones whose filled level lay within 0.3 eV of the conduction edge, three of 13 from there to 0.7, and seven of nine at +1 within 0.6, but none of 13 deeper forms. With electrons kept at the defect, 39 levels moved by 0.05 eV (root mean square; 4% of that gap), and 81 formation energies by 0.06, but 20 others, in which more than five atoms move over 0.5 Å, by 0.18 (15%). At the same structures, 16 r²SCAN levels differed in VASP by 0.04 eV, and 40 formation energies by 0.07 (root mean squares; 3 and 5% of the gap). From each method's conduction edge, 29 levels lay on average 0.57 eV higher in r²SCAN than in the RPA with G₀W₀'s edge, and 0.40 higher in HSE06 (19 and 14% of G₀W₀'s gap). DD-PBE0's and HISS's differed from the RPA's by 2 and 5% of it (root mean squares), though their gaps are 17% wider. Those tests were made before starts that rearrange the film were added at −1. With about twice the starts, that form's energy then stayed within 0.05 eV at 11 of 16 sites, fell at two, by up to 0.7 eV (about half of r²SCAN's gap), and rose at three, by up to 0.5. In cells eight times as large, 20 forms with two electrons trapped beside one H were relaxed again too. Five of the nine whose filled level lay over r²SCAN's conduction edge or within 0.3 eV of it gave them to the band, but none of 11 deeper ones. With their electrons kept, their levels moved by 0.05 eV (root mean square; 3% of r²SCAN's gap). ", "lab_check": "We found no measured thermodynamic level or formation energy of this defect in an amorphous film, so those and their trends with composition are unchecked. In crystalline ZnO, r²SCAN makes H on an O site a shallow donor, as is observed. Five of hydrogen's harmonic wavenumbers in crystalline ZnO and In₂O₃ were 5.3% from measured ones in r²SCAN (root mean square, with the stretches' anharmonicity taken out), which just misses our bar of 5%. This defect's two were 8% low and 5% high. HSE06's gap of amorphous InGaZnO₄ is 21% under measured ones, and DD-PBE0's and HISS's are 8 to 9% over.", "cell": {"atoms": "In18 Ga36 Zn18 O99", "side_Å": 12.88, "film's_density_g/cm³": 5.66}, "site": "cell 2, site 80 (InGa2), an O that was chosen at random, apart from its cell's others", "that_O_in_the_perfect_film": {"its_metals_(and_how_many_O_each_has)": "Ga at 1.85 Å (4 O), Ga at 1.89 Å (5 O), In at 2.06 Å (5 O)", "Bader_charge_e": -1.3, "electron's_potential_energy_over_the_mean_at_O_eV": -0.25, "atoms_within_3.5_Å_xyz": "O 0.00 0.00 0.00; Ga -1.63 -0.88 0.11; Ga -0.03 1.77 -0.65; In 1.60 -1.20 0.49; O -1.34 1.34 -1.97; O -1.16 -2.52 0.84; O 1.77 2.33 -0.23; O -2.72 0.13 1.27; O -0.97 2.83 0.54; O 1.47 0.69 2.59; O -2.31 -1.24 -1.57; O 2.92 -0.78 -1.10; O 1.26 -2.96 -0.59"}, "cell's_gap_eV": {"r²SCAN": 1.57, "HSE06": 2.7, "DD-PBE0": 3.76, "HISS": 3.63, "HSE06, relaxed": 2.75}, "calculated_static_permittivity_in_the_correction": 12.2, "charges": [{"charge": "+1", "starting_structures": "28", "hydrogen_is": "H on metal", "hydrogen": [{"nearest_O_Å": 2.528, "its_metals": "Ga at 1.65 Å (3 O), In at 1.84 Å (5 O)", "Bader_charge_e": -0.46}], "from_the_chosen_site_Å": 0.31, "film's_change": {"furthest_move": "Ga by 1.25 Å", "move_over_0.5_Å": "2 Ga, 3 Zn, 4 O and 1 In", "bonds_broken": "1 In–O, 6 Ga–O and 4 Zn–O", "bonds_made": "1 In–O, 2 Ga–O and 4 Zn–O"}, "atoms_within_3.5_Å_xyz": "H 0.00 0.00 0.00; Ga -1.52 -0.62 0.13; In 1.76 -0.39 0.36; Ga 0.17 2.31 -0.75; O 1.79 1.78 -0.08; O -1.10 1.44 -1.77; O -2.20 0.51 1.38; O -1.20 -2.26 0.95; O 1.34 -2.38 -0.48; O -2.07 -1.12 -1.57; O 1.42 0.88 2.60; O -0.80 3.17 0.56; Ga -0.16 -3.40 -0.15; O 3.25 -0.44 -1.09", "H's_wavenumbers_cm⁻¹": [1857, 959, 522], "formation_energy_eV": {"r²SCAN": 3.35, "HSE06": 3.29, "DD-PBE0": 3.71, "HISS": 3.55, "HSE06, relaxed": 3.34}, "of_which_the_images'_correction_in_r²SCAN_eV": 0.06, "a_lower_form_one_hop_away": {"hop": "from H on metal to a hydroxyl", "barrier_in_r²SCAN_eV": 1.06, "formation_energy_eV": {"r²SCAN": 2.85, "HSE06": 2.69, "DD-PBE0": 3.14, "HISS": 3.12, "HSE06, relaxed": 2.75}}, "to_add_for_a_free_energy_eV": {"note": "Those two gases can't be in equilibrium together. In H₂, water sets a far lower potential for O, which wasn't calculated."}}, {"charge": "0", "starting_structures": "11, of which 6 gave electrons to the conduction band", "hydrogen_is": "H on metal", "hydrogen": [{"nearest_O_Å": 2.438, "its_metals": "Zn at 1.66 Å (3 O), Ga at 1.69 Å (3 O)", "Bader_charge_e": -0.45}], "trapped_electrons": {"of_the_highest_filled_level": "In with 5 O has 29% (and gains 0.44 e), Ga with 4 O has 8% (and gains 0.15 e)", "closest_of_those_metals": "In–Ga at 3.57 Å, against 3.58 in the perfect film"}, "from_the_chosen_site_Å": 2.69, "film's_change": {"furthest_move": "O by 1.51 Å", "move_over_0.5_Å": "3 O and 2 Zn", "bonds_broken": "1 In–O, 1 Ga–O and 4 Zn–O", "bonds_made": "2 In–O, 1 Ga–O and 2 Zn–O"}, "trapped_electrons'_Kohn–Sham_level_eV": {"r²SCAN": -0.35, "HSE06": -0.87, "DD-PBE0": -1.79, "HISS": -1.38, "HSE06, relaxed": -0.99}, "formation_energy_eV": {"r²SCAN": 5.37, "HSE06": 5.28, "DD-PBE0": 5.33, "HISS": 5.63, "HSE06, relaxed": 5.25}}, {"charge": "−1", "starting_structures": "109, of which 46 gave electrons to the conduction band, 6 went to another place or bonding and 6 trapped their charge elsewhere in the film", "hydrogen_is": "H on metal", "hydrogen": [{"nearest_O_Å": 2.495, "its_metals": "Zn at 1.61 Å (3 O), Ga at 1.78 Å (4 O)", "Bader_charge_e": -0.47}], "trapped_electrons": {"of_the_highest_filled_level": "In with 3 O has 16% (and gains 0.73 e), Ga with 3 O has 10% (and gains 0.43 e)", "closest_of_those_metals": "In–Ga at 2.77 Å, against 3.26 in the perfect film"}, "from_the_chosen_site_Å": 2.78, "film's_change": {"furthest_move": "O by 1.49 Å", "move_over_0.5_Å": "1 O, 2 Zn and 1 In", "bonds_broken": "4 Zn–O", "bonds_made": "1 In–O and 2 Zn–O"}, "atoms_within_3.5_Å_xyz": "H 0.00 0.00 0.00; Zn 1.48 0.38 -0.51; Ga -1.42 0.75 -0.75; O -1.37 1.90 0.85; O -2.21 -0.67 1.14; O -1.82 -0.76 -1.68; O -0.39 1.89 -1.89; O 2.10 -1.38 -1.02; O 2.74 0.06 1.31; In -1.89 -2.45 -0.55; Ga -1.46 -0.17 2.79; O 2.36 2.11 -0.18; In 1.30 -0.13 2.89; O 1.19 -2.12 2.06; Ga -0.09 2.59 1.97", "H's_wavenumbers_cm⁻¹": [1695, 1043, 680], "trapped_electrons'_Kohn–Sham_level_eV": {"r²SCAN": -1.08, "HSE06": -1.82, "DD-PBE0": -2.78, "HISS": -2.45, "HSE06, relaxed": -1.79}, "formation_energy_eV": {"r²SCAN": 5.06, "HSE06": 4.65, "DD-PBE0": 4.25, "HISS": 4.59, "HSE06, relaxed": 4.58}, "of_which_the_images'_correction_in_r²SCAN_eV": 0.1, "to_add_for_a_free_energy_eV": {"for its H, against 0.05 bar of H₂": {"100 °C": 0.33}, "note": "Those two gases can't be in equilibrium together. In H₂, water sets a far lower potential for O, which wasn't calculated."}}], "level_(+1/−1)_from_the_conduction_edge_eV": {"r²SCAN": 0.85, "HSE06": 0.68, "DD-PBE0": 0.27, "HISS": 0.52, "HSE06, relaxed": 0.62}, "that_level_with_the_lower_forms_one_hop_away_eV": {"r²SCAN": 1.11, "HSE06": 0.98, "DD-PBE0": 0.55, "HISS": 0.73, "HSE06, relaxed": 0.92}, "stable_charge_at_the_conduction_edge,_before_any_hop": {"r²SCAN": "+1", "HSE06": "+1", "DD-PBE0": "+1", "HISS": "+1", "HSE06, relaxed": "+1"}, "those_methods_agree_on_it": true, "formation_energy_of_this_site's_vacancy_with_no_H,_before_any_settling_elsewhere,_by_charge_eV": {"+2": {"r²SCAN": 3.17, "HSE06": 3.26, "DD-PBE0": 4.13, "HISS": 3.9, "HSE06, relaxed": 3.35}, "0": {"r²SCAN": 3.64, "HSE06": 3.38, "DD-PBE0": 3.42, "HISS": 3.61, "HSE06, relaxed": 3.39}}, "energy_of_filling_it_from_H₂,_for_each_H,_with_electrons_at_the_conduction_edge_eV": {"from charge 0 to +1": {"r²SCAN": -0.29, "HSE06": -0.1, "DD-PBE0": 0.29, "HISS": -0.06, "HSE06, relaxed": -0.06}, "from charge +2 to +1": {"r²SCAN": 0.18, "HSE06": 0.02, "DD-PBE0": -0.43, "HISS": -0.34, "HSE06, relaxed": -0.01}}, "notes": ["At charge +1, the film doesn't go back once the defect is undone, but in r²SCAN stays 0.13 eV over where it began.", "At charge 0, in r²SCAN, the highest filled level lies over the conduction edge or within 0.6 eV of it, so in a larger cell the band may take its electrons.", "At charge −1, a start whose charge was trapped further off, and so doesn't count as this defect's, lay 0.7 eV lower in the search.", "At charge −1, a start in which the vacancy or its H went to another place or bonding lay 0.2 eV lower in the search."], "note_on_the_runs": "A run of rough relaxations has up to four, with the time of all and the steps of the longest.", "run_times": ["rough r²SCAN relaxations of a search, in our DFT code, 26 runs (171 atoms): 58 to 826 s each on 8 vCPUs (AMD EPYC, Intel Xeon).", "relaxations with a learned potential, and not DFT, 2 runs (171 atoms): 4 to 9 s each on one shared H100.", "rough r²SCAN relaxations of a search, in our DFT code, 53 runs (171 atoms): 157 to 3,095 s each on 4 vCPUs (AMD EPYC, AMD EPYC 9755, Intel Xeon).", "r²SCAN relaxation and single point, in our DFT code, 6 runs (171 atoms): 256 to 649 s each on 8 vCPUs (AMD EPYC, AMD EPYC 9755, Intel Xeon).", "single points in HSE06, DD-PBE0, HISS, with the search for lower states, in our DFT code, 3 runs (171 atoms): 42 to 98 s each on one H100.", "HSE06 relaxation and single point, in our DFT code, 3 runs (171 atoms): 24 to 50 s each on one H100.", "single points in HSE06, DD-PBE0, HISS, with the search for lower states, in our DFT code, 2 runs (171 atoms): 53 to 55 s each on one H200.", "HSE06 relaxation and single point, in our DFT code, 2 runs (171 atoms): 21 to 23 s each on one H200.", "r²SCAN force constants by finite differences, in our DFT code, 3 runs (171 atoms): 252 to 295 s each on 8 vCPUs (AMD EPYC, AMD EPYC 9755).", "the molecule O₂ in each method, in our DFT code (2 atoms): 88 s on one H200.", "the molecule H₂ in each method, in our DFT code (2 atoms): 43 s on one H200.", "r²SCAN relaxation and single point, in our DFT code (171 atoms): 14 s on one H200.", "single points in r²SCAN, HSE06, DD-PBE0, HISS, with the search for lower states, in our DFT code (171 atoms): 134 s on one H200.", "single points in HSE06, with the search for lower states, in our DFT code (171 atoms): 43 s on one H200."]}